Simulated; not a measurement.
{"material": "CuZn(110) on Si₂N₂O(110) (sinoite structure)", "family": "metal films on covalent crystals", "design": {"metal": "CuZn(110)", "substrate": "Si2N2O(110)"}, "interface": "CuZn(110) on Si₂N₂O(110) (sinoite structure)", "metal_structure": "caesium chloride", "model": "A clean film on a clean face, at 0 K. It is strained to a common cell with at least six of its atoms to a layer, and never to a smaller one or a multiple of that, even where the two lattices match, so it usually meets the face at many different sites. The work of adhesion is the work to part them, or twice the metal's surface energy if that is less. The contact angle follows from it by the Young–Dupré equation.", "method": "r²SCAN+rVV10 with PAW at 450 eV, in the DFT code. The learned potential PET-MAD searched for the face's reconstruction and the film's placing, and DFT relaxed the lowest that it found, with the ceramic's lower half held and the film's outer layers rigid. There is no dipole correction. Each material's crystal and surface energy, and an insulator's band edges, were calculated once beforehand, and aren't among this design's timed runs.", "check_against_measurements": {"summary": "This method failed its check. The work of adhesion was compared with published wetting, mostly read at second hand. Nearly all is of liquid drops, whose works were divided by 0.78, the median ratio of the liquids' measured tensions to the calculated surface energies. On 27 pairs, changes were 0.65 J/m² off, where 0.45 was allowed and predicting none gives 0.61, and the values were 0.7 J/m² too high on average, perhaps because the measured faces were oxidised. Changes of metal on one crystal were 0.44 off, against 0.70, and changes of crystal 0.92, against 0.36. The angle was not scored, and the height and the barrier are unchecked. Only six of the listed crystals were compared, and no film of Sb, Bi or a compound.", "properties": {}}, "known_limit": "The work to part is the strained film's, while the metal's surface energy is the unstrained one. The contact angle, the cap on the work of adhesion and any interface energy therefore mix the two, and may be biased where the strain changes the film's area by over 5%, as it does in this cell. The size of that bias wasn't calculated.", "warnings": ["The film is perfectly ordered, and none of its elements is let gather at a face. Its contact angle is only formal."], "work_of_adhesion_J_per_m2": 1.68, "work_to_part_J_per_m2": 1.68, "work_to_part_before_sides_relax_J_per_m2": 2.67, "work_to_part_by_PET_MAD_J_per_m2": 1.38, "given_back_as_sides_relax_J_per_m2": {"film": 0.17, "ceramic": 0.82}, "contact_angle_degrees": 88, "metal_surface_energy_J_per_m2": 1.61, "ceramic_surface_energy_mean_of_both_faces_J_per_m2": 2.17, "first_layer_above_highest_ceramic_atom_angstrom": 1.81, "first_layer_to_nearest_ceramic_atom": {"Cu–N": {"least_angstrom": 2.13, "mean_angstrom": 2.91, "film_atoms": 6, "film_atoms_near_the_least": 2, "near_means_within_angstrom": 0.35}, "Cu–Si": {"least_angstrom": 2.29, "mean_angstrom": 2.82, "film_atoms": 6, "film_atoms_near_the_least": 2, "near_means_within_angstrom": 0.35}, "Cu–O": {"least_angstrom": 2.56, "mean_angstrom": 3.34, "film_atoms": 6, "film_atoms_near_the_least": 1, "near_means_within_angstrom": 0.35}, "Zn–N": {"least_angstrom": 1.94, "mean_angstrom": 2.68, "film_atoms": 6, "film_atoms_near_the_least": 3, "near_means_within_angstrom": 0.35}, "Zn–Si": {"least_angstrom": 2.32, "mean_angstrom": 2.81, "film_atoms": 6, "film_atoms_near_the_least": 2, "near_means_within_angstrom": 0.35}, "Zn–O": {"least_angstrom": 2.6, "mean_angstrom": 3.29, "film_atoms": 6, "film_atoms_near_the_least": 2, "near_means_within_angstrom": 0.35}}, "in_the_top_angstrom_of_a_cell_of_the_bare_face": "1 N, 1 Si and 1 O", "area_angstrom2": 75.8, "film_principal_strains": [0.0354, 0.0209], "angle_as_laid_between_film_shortest_in_plane_bond_and_face_shortest_repeat_degrees": 19.7, "k_mesh": [5, 2, 1], "electron_barrier_with_HSE06_edges_eV": 4.16, "ceramic_HSE06_gap_on_its_mesh_eV": 6.68, "barrier_range_over_the_middle_atoms_eV": 0.41, "barrier_definition": "The bulk's HSE06 conduction edge, lined up on the electrostatic potential at the slab's middle atoms, less the slab's r²SCAN+rVV10 Fermi level. The range is the span of those atoms' line-ups. That span is between single sites of a thin, relaxed slab, and isn't the mean's error. In 173 test designs the innermost atoms alone moved the mean by at most about 0.25 eV.", "bulk_HSE06_and_r2SCAN_edges_seconds_on_16_CPUs": 11, "crystals": ["Si₂N₂O is indexed in Cmc21, with a = 8.867 Å, b = 5.481 Å, c = 4.845 Å, as DFT relaxed it. It started from the Crystallography Open Database's entry 2000185, which PET-MAD relaxed first.", "CuZn is indexed in Pm-3m, with a = 2.906 Å, as DFT relaxed it. It started from the Crystallography Open Database's entry 9008814, which PET-MAD relaxed first."], "structure_relaxed_by_PET_MAD": {"cell_angstrom": [[0.0, 5.212, 0.0], [-14.535, 0.0, 0.0], [0.0, 0.0, 26.852]], "elements": ["N", "N", "N", "Si", "Si", "Si", "O", "O", "O", "N", "N", "N", "Si", "Si", "Si", "Si", "Si", "Si", "N", "N", "N", "O", "O", "O", "Si", "Si", "Si", "N", "N", "N", "N", "N", "N", "Si", "Si", "Si", "O", "O", "O", "N", "N", "N", "Si", "Si", "Si", "Si", "Si", "Si", "N", "N", "N", "O", "O", "O", "Si", "Si", "Si", "N", "N", "N", "Zn", "Zn", "Zn", "Zn", "Zn", "Zn", "Cu", "Cu", "Cu", "Cu", "Cu", "Cu", "Zn", "Zn", "Zn", "Zn", "Zn", "Zn", "Cu", "Cu", "Cu", "Cu", "Cu", "Cu", "Zn", "Zn", "Zn", "Zn", "Zn", "Zn", "Cu", "Cu", "Cu", "Cu", "Cu", "Cu", "Zn", "Zn", "Zn", "Zn", "Zn", "Zn", "Cu", "Cu", "Cu", "Cu", "Cu", "Cu"], "positions_angstrom": [[-8.956, 3.495, 5.5], [-4.111, 3.495, 5.5], [-13.801, 3.495, 5.5], [-7.454, 3.856, 5.913], [-2.609, 3.856, 5.913], [-12.299, 3.856, 5.913], [-6.872, 0.126, 6.029], [-2.026, 0.126, 6.029], [-11.716, 0.126, 6.029], [-6.505, 2.692, 6.653], [-1.66, 2.692, 6.653], [-11.35, 2.692, 6.653], [-4.81, 2.925, 6.9], [-14.5, 2.925, 6.9], [-9.655, 2.925, 6.9], [-7.26, 1.242, 7.186], [-2.415, 1.242, 7.186], [-12.105, 1.242, 7.186], [-8.94, 1.427, 7.472], [-4.095, 1.427, 7.472], [-13.785, 1.427, 7.472], [-9.468, 4.005, 8.137], [-4.623, 4.005, 8.137], [-14.313, 4.005, 8.137], [-4.847, 0.339, 8.589], [-0.002, 0.339, 8.589], [-9.692, 0.339, 8.589], [-6.523, 0.718, 8.65], [-1.678, 0.718, 8.65], [-11.368, 0.718, 8.65], [-8.931, 0.5, 10.121], [-4.097, 0.53, 10.131], [-13.797, 0.556, 10.133], [-7.26, 0.861, 10.212], [-2.421, 0.912, 10.21], [-12.119, 0.941, 10.189], [-6.989, 2.363, 10.765], [-2.141, 2.415, 10.771], [-11.937, 2.499, 10.599], [-6.514, 4.964, 11.316], [-1.677, 5.042, 11.329], [-11.36, 5.062, 11.3], [-4.839, 5.202, 11.589], [-14.538, 5.325, 11.622], [-9.676, 5.192, 11.582], [-7.251, 3.503, 11.902], [-2.397, 3.57, 11.897], [-12.118, 3.584, 11.811], [-8.934, 3.744, 12.155], [-4.091, 3.763, 12.145], [-13.778, 3.892, 12.173], [-9.297, 1.111, 12.703], [-4.543, 1.136, 12.726], [-14.288, 1.301, 12.742], [-4.832, 2.665, 13.249], [0.005, 2.841, 13.31], [-9.728, 2.616, 13.209], [-6.505, 3.025, 13.39], [-1.669, 3.209, 13.42], [-11.372, 2.943, 13.172], [-1.921, 4.642, 14.916], [0.59, 6.47, 15.307], [-4.234, 8.475, 15.452], [-9.118, 4.967, 15.248], [-6.968, 6.866, 14.853], [-11.631, 8.46, 15.068], [-2.027, 7.18, 15.097], [0.562, 3.826, 15.434], [-4.352, 5.9, 15.269], [-9.245, 7.624, 15.486], [-6.63, 4.325, 15.082], [-11.504, 5.808, 15.499], [-3.1, 6.692, 17.281], [-0.705, 8.139, 17.283], [-5.459, 4.828, 17.248], [-10.261, 6.585, 17.404], [-7.857, 8.541, 17.26], [-12.856, 4.948, 17.328], [-0.833, 5.507, 17.048], [-12.648, 7.555, 17.228], [-2.981, 4.071, 17.312], [-7.736, 5.949, 17.061], [-5.555, 7.418, 17.27], [-10.435, 3.986, 17.218], [-1.929, 4.991, 19.297], [0.494, 6.728, 19.297], [-4.351, 8.466, 19.297], [-9.196, 4.991, 19.297], [-6.774, 6.728, 19.297], [-11.619, 8.466, 19.297], [-1.929, 7.597, 19.297], [0.494, 4.122, 19.297], [-4.351, 5.86, 19.297], [-9.196, 7.597, 19.297], [-6.774, 4.122, 19.297], [-11.619, 5.86, 19.297], [-3.14, 6.728, 21.352], [-0.718, 8.466, 21.352], [-5.562, 4.991, 21.352], [-10.407, 6.728, 21.352], [-7.985, 8.466, 21.352], [-12.83, 4.991, 21.352], [-0.718, 5.86, 21.352], [-12.83, 7.597, 21.352], [-3.14, 4.122, 21.352], [-7.985, 5.86, 21.352], [-5.562, 7.597, 21.352], [-10.407, 4.122, 21.352]]}, "structure_relaxed_by_DFT": {"cell_angstrom": [[0.0, 5.212, 0.0], [-14.535, 0.0, 0.0], [0.0, 0.0, 26.852]], "elements": ["N", "N", "N", "Si", "Si", "Si", "O", "O", "O", "N", "N", "N", "Si", "Si", "Si", "Si", "Si", "Si", "N", "N", "N", "O", "O", "O", "Si", "Si", "Si", "N", "N", "N", "N", "N", "N", "Si", "Si", "Si", "O", "O", "O", "N", "N", "N", "Si", "Si", "Si", "Si", "Si", "Si", "N", "N", "N", "O", "O", "O", "Si", "Si", "Si", "N", "N", "N", "Zn", "Zn", "Zn", "Zn", "Zn", "Zn", "Cu", "Cu", "Cu", "Cu", "Cu", "Cu", "Zn", "Zn", "Zn", "Zn", "Zn", "Zn", "Cu", "Cu", "Cu", "Cu", "Cu", "Cu", "Zn", "Zn", "Zn", "Zn", "Zn", "Zn", "Cu", "Cu", "Cu", "Cu", "Cu", "Cu", "Zn", "Zn", "Zn", "Zn", "Zn", "Zn", "Cu", "Cu", "Cu", "Cu", "Cu", "Cu"], "positions_angstrom": [[-8.956, 3.495, 5.5], [-4.111, 3.495, 5.5], [-13.801, 3.495, 5.5], [-7.454, 3.856, 5.913], [-2.609, 3.856, 5.913], [-12.299, 3.856, 5.913], [-6.872, 0.126, 6.029], [-2.026, 0.126, 6.029], [-11.716, 0.126, 6.029], [-6.505, 2.692, 6.653], [-1.66, 2.692, 6.653], [-11.35, 2.692, 6.653], [-4.81, 2.925, 6.9], [-14.5, 2.925, 6.9], [-9.655, 2.925, 6.9], [-7.26, 1.242, 7.186], [-2.415, 1.242, 7.186], [-12.105, 1.242, 7.186], [-8.94, 1.427, 7.472], [-4.095, 1.427, 7.472], [-13.785, 1.427, 7.472], [-9.468, 4.005, 8.137], [-4.623, 4.005, 8.137], [-14.313, 4.005, 8.137], [-4.847, 0.339, 8.589], [-0.002, 0.339, 8.589], [-9.692, 0.339, 8.589], [-6.523, 0.718, 8.65], [-1.678, 0.718, 8.65], [-11.368, 0.718, 8.65], [-8.93, 0.506, 10.12], [-4.099, 0.552, 10.133], [-13.799, 0.566, 10.131], [-7.261, 0.879, 10.21], [-2.421, 0.934, 10.208], [-12.12, 0.95, 10.186], [-6.977, 2.385, 10.747], [-2.132, 2.441, 10.758], [-11.929, 2.507, 10.593], [-6.516, 4.988, 11.325], [-1.678, 5.066, 11.332], [-11.364, 5.067, 11.294], [-4.838, 5.23, 11.596], [-14.535, 5.341, 11.624], [-9.677, 5.193, 11.577], [-7.257, 3.517, 11.892], [-2.4, 3.592, 11.888], [-12.122, 3.59, 11.805], [-8.94, 3.738, 12.138], [-4.095, 3.777, 12.124], [-13.78, 3.901, 12.166], [-9.315, 1.105, 12.7], [-4.532, 1.152, 12.75], [-14.275, 1.316, 12.736], [-4.827, 2.698, 13.266], [0.006, 2.856, 13.319], [-9.726, 2.615, 13.222], [-6.516, 3.027, 13.379], [-1.674, 3.222, 13.412], [-11.376, 2.963, 13.178], [-1.943, 4.62, 14.962], [0.606, 6.522, 15.313], [-4.216, 8.448, 15.443], [-9.129, 5.001, 15.252], [-6.995, 6.87, 14.846], [-11.645, 8.515, 15.067], [-1.965, 7.188, 15.115], [0.56, 3.879, 15.416], [-4.346, 5.873, 15.26], [-9.259, 7.65, 15.461], [-6.671, 4.296, 15.097], [-11.502, 5.86, 15.471], [-3.099, 6.703, 17.257], [-0.683, 8.159, 17.261], [-5.448, 4.802, 17.222], [-10.248, 6.588, 17.378], [-7.861, 8.542, 17.24], [-12.838, 4.966, 17.29], [-0.817, 5.529, 17.038], [-12.636, 7.572, 17.224], [-2.969, 4.083, 17.282], [-7.721, 5.942, 17.051], [-5.569, 7.397, 17.217], [-10.422, 3.992, 17.202], [-1.913, 4.986, 19.255], [0.51, 6.724, 19.255], [-4.335, 8.461, 19.255], [-9.18, 4.986, 19.255], [-6.758, 6.724, 19.255], [-11.602, 8.461, 19.255], [-1.912, 7.593, 19.255], [0.51, 4.118, 19.255], [-4.335, 5.855, 19.255], [-9.18, 7.593, 19.255], [-6.757, 4.118, 19.255], [-11.602, 5.855, 19.255], [-3.124, 6.724, 21.31], [-0.701, 8.461, 21.31], [-5.546, 4.986, 21.31], [-10.391, 6.724, 21.31], [-7.969, 8.461, 21.31], [-12.814, 4.986, 21.31], [-0.701, 5.855, 21.31], [-12.814, 7.593, 21.31], [-3.124, 4.118, 21.31], [-7.969, 5.855, 21.31], [-5.546, 7.593, 21.31], [-10.391, 4.118, 21.31]]}, "run_times": ["search of a film's placings with PET-MAD (108 atoms): 82 s on 16 vCPUs (Intel Xeon).", "r²SCAN+rVV10 relaxation of a slab, 5 runs (48 to 108 atoms): 50 to 270 s each on 16 vCPUs (AMD EPYC, Intel Xeon).", "r²SCAN+rVV10 levels of a slab (108 atoms): 89 s on 16 vCPUs (Intel Xeon)."]}